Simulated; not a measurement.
{"formula": "ScRh4In3", "space_group": "I4/mmm", "property": "optical response and colour of a metal", "method": {"name": "r²SCAN", "program": "dft", "known_error": "In our tests on 21 metals, its reflectance near 633 nm missed the measured one by 4 percentage points in the median, but by 19 to 28 in copper, TiN and AuAl₂, and in an earlier test by 38 in VN."}, "notes": ["The spectrum is that of independent particles, without local fields or spin–orbit coupling. The free electrons' damping isn't calculated, but taken as 0.1 eV. The transitions between bands are smeared by 0.1 eV, and their lifetimes, which would smooth peaks and dips, are left out.", "A reflectance is a flat surface's at normal incidence, and the colour is that of its mirror reflection in daylight. They and ε are means over polarisations. The film is free-standing and has that mean ε, and the sunlight is AM1.5G. The sphere is far smaller than the wavelength, and a value for a range is a mean over photon energy.", "The lowest plasmon is taken as the first energy at which ε₁ rises through zero with an ε₂ under 2, or under 5 if that zero is sharp. The strongest peak of energy loss can lie far higher. Over 8 eV ε₁ often grazes zero, so the plasmon can be many eV wide, and another zero could have counted. Its energy hasn't been tested against measurement."], "values": {"unscreened_plasma_energy_of_free_electrons_eV": 3.92, "least_unscreened_plasma_energy_over_polarisations_eV": 3.12, "polarisation_of_plasmon_and_onset": "across c", "lowest_plasmon_eV": 13.09, "interband_onset_eV": null, "reflectance_percent": {"450 nm": 45, "550 nm": 48, "633 nm": 48, "650 nm": 47}, "permittivity_at_633_nm": {"ε1": 5.3, "ε2": 18}, "interband_ε2": {"0.5 eV": 31, "0.75 eV": 22, "1 eV": 21, "1.25 eV": 23, "1.5 eV": 21, "2 eV": 18, "3 eV": 13, "5 eV": 10}, "colour_CIELAB": {"L*": 75, "a*": 0, "b*": 3, "C*": 3}, "sunlight_absorbed_by_an_opaque_piece_percent": 49, "daylight_through_a_10_nm_film_percent": 27, "width_of_hyperbolic_range_eV": 0.0, "absorption_of_a_small_sphere_in_water_um2_per_um3": {"400 to 700 nm": 15, "700 to 1350 nm": 6.0}, "mean_interband_ε2_from_800_to_2500_nm": 23}, "structure": {"cell": {"a": 4.53, "c": 12.785}, "sites": [["Sc", "2a", 0, 0, 0], ["Rh", "8g", 0, 0.5, 0.1258], ["In", "2b", 0, 0, 0.5], ["In", "4e", 0, 0, 0.2495]], "relaxed_in": "r²SCAN", "starting_structure": "a calculated one from the Alexandria database"}, "ground_state": {"method": "r²SCAN", "program": "dft", "energy_above_hull_meV_per_atom": 0, "magnetic_order": "none"}, "notes_on_the_results": {"notes": ["The free electrons' plasma energy is 3.92 eV (4.3 across c and 3.1 along c). The plasmon is given for light polarised across c, where the crystal conducts best. That polarisation's ε₁ first rises through zero at 0.96 eV, but with an ε₂ of 21 that is too damped to count as a plasmon. The lowest zero that is sharp, or has little loss, is the plasmon at 13.09 eV.", "Up to 8 eV, the mean ε₂ of the transitions between bands has a local peak of 7.8 at 7.0 eV. For light polarised across c, the ε₂ of the transitions between bands is already over 1 at 0.3 eV, the lowest energy that is looked at, so no onset is given. A clear window, in which it stays under 1 just above the plasmon, is looked for only where the plasmon lies under 5 eV.", "At 633 nm, depending on the polarisation, it reflects 46% across c and 51% along c, a contrast of 6 points by the unrounded values.", "The absorption of a small sphere of it in water has no strong, clear peak between 0.5 and 5 eV, but rises to 50 μm² per μm³ by 5 eV. The sphere's plasmon needs ε₁ near −3.5 and a small ε₂.", "From 6.02 eV to 6.43 eV, ε₁ is negative for one polarisation and positive for another, and that is the widest of several such stretches. But to count as hyperbolic it has to be larger in size than ε₂ in both, and no such range is 0.05 eV wide. Within that stretch it comes nearest at 6.36 eV, where ε is 0.42 + 6.5i across c and −0.45 + 6.3i along c."]}, "run_times": {"this_property": ["r²SCAN single point with independent-particle optics (8 atoms, 512 k-points, 126 bands, k·p interpolation between the k-points): 72 s on 4 vCPUs (AMD EPYC)."]}}